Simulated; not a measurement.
{"formula": "BaMgGeS4", "space_group": "P2_1/m", "property": "band gap under pressure", "method": {"name": "r²SCAN+rVV10, from cells of slightly less and more volume with the shape and atoms relaxed, at 0 K", "program": "dft", "known_error": "In our tests of r²SCAN on nine mostly stiff crystals without moments, the gap's dE/d ln V was on average 1.0 eV from the measured one and its dE/dP 7 meV per GPa, though a soft crystal's error per GPa can be many times that."}, "notes": ["The remaining notes are on the crystal's structure and ground state.", "The gap in r²SCAN+rVV10 is typically 20 to 30% too narrow, by our tests."], "caution": "The crystal's structure or ground state is in some doubt; see the notes after the results.", "values": {"gap_slope_with_pressure_meV_per_GPa": 33.2, "gap_slope_with_log_volume_eV": -1.24, "least_direct_gap_slope_with_log_volume_eV": -1.61, "hydrostatic_bulk_modulus_GPa": 37.4}, "structure": {"cell": {"a": 6.119, "b": 6.819, "c": 8.376, "beta": 105.5}, "sites": [["Ba", "2e", 0.2375, 0.25, 0.0604], ["Mg", "2e", 0.1613, 0.25, 0.5135], ["Ge", "2e", 0.7696, 0.25, 0.6802], ["S", "2e", 0.5223, 0.25, 0.4395], ["S", "2e", 0.6609, 0.25, 0.9086], ["S", "4f", 0.0261, 0.0074, 0.7102]], "relaxed_in": "r²SCAN+rVV10", "starting_structure": "a calculated one from the Alexandria database"}, "ground_state": {"method": "r²SCAN+rVV10", "program": "dft", "energy_above_hull_meV_per_atom": 84, "band_gap_eV": 2.17, "magnetic_order": "none"}, "notes_on_the_results": {"notes": ["With 2% less and more volume (steps of 0.02 in ln V), and the shape and atoms relaxed, the pressure changes by +0.78 and −0.71 GPa, which is a bulk modulus of 37.4 GPa. Each 1% of volume changes a by 0.39%, b by 0.39% and c by 0.17%, and the angles too.", "The r²SCAN+rVV10 gap changes by +24 meV when squeezed and by −26 meV when stretched, so dE/d ln V is −1.24 eV and dE/dP is 33.2 meV per GPa.", "The least direct gap changes by +31 meV when squeezed and by −34 meV when stretched, so its dE/d ln V is −1.61 eV and its dE/dP is 43.2 meV per GPa.", "The remaining notes are on the crystal's structure and ground state.", "Another structure of this formula, one built by analogy with a form of BaCdGeS₄, in space group Fdd2, lies 74 meV per atom below the crystal."]}, "run_times": {"this_property": ["r²SCAN+rVV10 relaxation in a fixed cell, 7 runs (14 atoms, 120 k-points): from 16 s (1 step) to 29 s (5 steps) on 16 vCPUs (Intel Xeon), summing to 2.7 min.", "r²SCAN+rVV10 single point with band energies, 3 runs (14 atoms, 30 k-points, bands at 50 k-points): 9 to 17 s each on 16 vCPUs (Intel Xeon), summing to 36 s.", "Together these used 53 vCPU-minutes."]}}